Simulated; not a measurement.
{"formula": "Y5Si2Sb", "space_group": "I4/mcm", "property": "a calculation that gave no result", "of": {"calculation": "magnetocrystalline anisotropy", "settings": {"functional": "r2SCAN", "self-consistent": false}}, "method": {"name": "magnetocrystalline anisotropy, for the crystal as relaxed in r²SCAN", "program": "dft"}, "notes": ["The remaining notes are on the crystal's structure and ground state.", "r²SCAN can give a metal moments that are too large, or that the real one lacks, and can choose the wrong order."], "structure": {"cell": {"a": 7.782, "c": 13.63}, "sites": [["Y", "4c", 0, 0, 0], ["Y", "16l", 0.159, 0.659, 0.1402], ["Si", "8h", 0.3562, 0.8562, 0], ["Sb", "4a", 0, 0, 0.25]], "relaxed_in": "r²SCAN", "starting_structure": "a calculated one from the Alexandria database"}, "ground_state": {"method": "r²SCAN", "program": "dft", "energy_above_hull_meV_per_atom": 34, "magnetic_order": "ferromagnetic"}, "notes_on_the_results": {"notes": ["The anisotropy is not settled, since the spins' response to spin–orbit coupling could not be solved."]}, "run_times": {"this_calculation": ["r²SCAN single point with force-theorem magnetic anisotropy, stopped by an error (16 atoms, 5×5×5 k-mesh, spin-polarised): 55 s on 16 vCPUs (AMD EPYC)."]}}